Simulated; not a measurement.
{"formula": "MnPt2Zn8", "space_group": "Immm", "property": "plasma frequency and Fermi velocity", "method": {"name": "r²SCAN", "program": "The DFT code and BoltzTraP2 26.3.1", "known_error": "In our tests on 28 metals, its plasma frequencies missed the measured ones by 13% in the median and were mostly too high, most of all in the magnets Fe and FeSn, at 1.7 and 2.6 times the measured."}, "notes": ["BoltzTraP2 interpolated the bands from 770 irreducible k-points. The sums over the Fermi surface are at 300 K, without spin–orbit coupling. The plasma frequency is Drude's, unscreened. All electrons are taken to have one mean free path λ, which isn't calculated. Correlations that make electrons heavier are left out.", "These are the figures of the magnetic order that is given, and can change much with that order.", "The remaining notes are on the crystal's structure and ground state.", "r²SCAN can give a metal moments that are too large, or that the real one lacks, and can choose the wrong order."], "values": {"plasma_frequency_eV": 4.31, "rms_fermi_velocity_1e5_m_per_s": 6.0, "resistivity_times_mean_free_path_1e-16_ohm_m2": 17.6, "lowest_plasma_frequency_eV": 3.05, "highest_plasma_frequency_eV": 5.87, "resistivity_times_mean_free_path_along_best_axis_1e-16_ohm_m2": 10.6, "resistivity_times_mean_free_path_along_worst_axis_1e-16_ohm_m2": 29.4}, "structure": {"cell": {"a": 4.289, "b": 7.106, "c": 10.477}, "sites": [["Mn", "2a", 0, 0, 0], ["Pt", "4i", 0, 0, 0.278], ["Zn", "4h", 0, 0.1837, 0.5], ["Zn", "4j", 0.5, 0, 0.1386], ["Zn", "8l", 0, 0.3081, 0.1425]], "relaxed_in": "r²SCAN", "starting_structure": "a calculated one from the Alexandria database"}, "ground_state": {"method": "r²SCAN", "program": "dft", "energy_above_hull_meV_per_atom": 42, "magnetic_order": "antiferromagnetic"}, "notes_on_the_results": {"notes": ["The plasma frequency is 5.87 eV along a, 3.47 along b and 3.05 along c, with a root mean square of 4.31. On their own k-mesh, these sums have 0.29 states per eV and atom at the Fermi level.", "The resistivity times λ is 10.6 × 10⁻¹⁶ Ω m² along a, 23.5 along b and 29.4 along c, with a harmonic mean of 17.6."]}, "run_times": {"this_property": ["r²SCAN single point with band energies, 8 runs (22 atoms, 288 k-points, spin-polarised): from 40 s (bands at 54 k-points) to 2.1 min (bands at 320 k-points) on 16 vCPUs (AMD EPYC), summing to 12 min.", "BoltzTraP2, band interpolation and Boltzmann transport, 4 runs (22 atoms): from 5 s (18 bands, 54 irreducible k-points) to 14 s (20 bands, 770 irreducible k-points) on 4 vCPUs (AMD EPYC), summing to 35 s.", "Together these used 3.3 vCPU-hours."]}}